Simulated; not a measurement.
{"formula": "CuZn3InS5", "space_group": "P1", "property": "point defect", "of": {"defect": "Mg on Cu's site", "site": ["Cu", "1a", 0.4993, 0.8712, 0.3973]}, "method": {"name": "r²SCAN supercell at one k-point, searched from several starting structures in PBEsol, corrected for its size, and set against HSE06's band edges", "program": "VASP 6.6.1, with our DFT code for the band edges and the permittivity, and pydefect 0.10.1 for the correction"}, "notes": ["Charges from +1 to −1 were calculated, in a supercell of 80 atoms whose images lie 12.0 Å apart. There, at one mean-value k-point, away from Γ, VASP relaxed twelve defect structures with PBEsol, and then, with r²SCAN, the best at each charge that the defect held. A relaxation stops, often at its first step in the second functional, once it is predicted to gain under 4 meV more in the first or 8 meV in the second, and that gain is counted. One that runs out of steps may have up to 50 meV left. The size correction (after Kumagai and Oba) uses a static permittivity of 8.9 to 9.6 by axis. Of two sites it is on the one that is lowest at a charge of +1, by 0.12 eV in PBEsol. Its other charges were started only there, and on another site its levels may differ.", "Only the nearest neighbours are listed, so longer bonds may be left out.", "The remaining notes are on the crystal's structure and ground state.", "r²SCAN puts Cu's and Ag's filled d levels too high, so such a compound's gap is typically 0.6 to 1.1 eV too narrow, and can close."], "caution": "Some of these results are doubtful; see the notes after them.", "structure": {"cell": {"a": 6.321, "b": 6.658, "c": 10.172, "alpha": 109.11, "beta": 90.02, "gamma": 89.97}, "sites": [["Cu", "1a", 0, 0, 0], ["Cu", "1a", 0.4993, 0.8712, 0.3973], ["Zn", "1a", 0.0033, 0.2028, 0.4015], ["Zn", "1a", 0.4972, 0.265, 0.2067], ["Zn", "1a", 0.496, 0.4629, 0.5892], ["Zn", "1a", 0.4987, 0.6697, 0.0017], ["Zn", "1a", 0.9903, 0.4022, 0.7944], ["Zn", "1a", 0.9972, 0.7995, 0.598], ["In", "1a", 0.499, 0.0616, 0.7994], ["In", "1a", 0.9978, 0.5984, 0.1997], ["S", "1a", 0.3627, 0.9988, 0.0099], ["S", "1a", 0.3657, 0.4143, 0.7971], ["S", "1a", 0.3674, 0.7907, 0.5868], ["S", "1a", 0.3694, 0.1957, 0.3999], ["S", "1a", 0.3907, 0.6001, 0.2006], ["S", "1a", 0.8624, 0.88, 0.4077], ["S", "1a", 0.8675, 0.2478, 0.1984], ["S", "1a", 0.8677, 0.6714, 0.9895], ["S", "1a", 0.8672, 0.4698, 0.5974], ["S", "1a", 0.8913, 0.0678, 0.8014]], "relaxed_in": "r²SCAN", "starting_structure": "a calculated one from the Materials Project"}, "values": {"host_band_gap_eV": 2.18, "stable_charges": [1, 0], "further_charges_may_be_stable": true, "transition_levels": [{"charges": "+1/0", "above_valence_band_eV": null, "below_conduction_band_eV": null}], "formation_energy_with_fermi_level_at_valence_band_top_eV": {"+1": -0.95, "0": null, "-1": 3.43}, "formation_energy_with_fermi_level_in_mid_gap_eV": 0.14, "growth_for_these_energies": {"favours_the_defect": "most", "chemical_potentials_from_elements_at_0_K_eV": {"Mg": -2.2, "Cu": 0.0}, "in_equilibrium_with": ["the phases into which the crystal would decompose, in its place", "elemental Cu", "solid CuInS₂ from the Materials Project", "solid MgIn₂S₄ from the Materials Project"]}, "unpaired_electrons": {"+1": 0, "0": 1}}, "ground_state": {"method": "r²SCAN", "program": "our DFT code", "energy_above_hull_meV_per_atom": 11, "magnetic_order": "none"}, "notes_on_the_results": {"notes": ["Aligned by the mean electrostatic potential, HSE06's valence-band top lies 0.68 eV below r²SCAN's, and its conduction-band bottom 0.17 eV above r²SCAN's, whose gap is 1.33 eV with the supercell's settings. Unless it is said below, a deep level stays put while those edges move, so its depth changes by that edge's shift.", "It isn't known whether the defect can turn negative.", "At a charge of +1, it has 4 S at 2.39 to 2.42 Å, where Cu had 4 S at 2.31 Å. At a charge of 0 the defect has the localised electron. 37% of its orbital is on one In, with 46% in all on four S nearby. The In's 4 bonds to S, of 2.45 to 2.49 Å, lengthen by between 0.13 and 0.19 Å.", "At a charge of −1 it or the atoms near it can rearrange, but the best such structure that was found misses being stable by 0.08 eV where it comes nearest: it has 4 S at 2.36 to 2.45 Å, where Cu had 4 S at 2.31 Å, and one S atom has moved 0.9 Å away from the defect's site.", "These energies put the crystal 11 meV per atom above its competing phases of other formulas, which is within the functional's error, so it is taken as level with them, which narrows the chemical potentials' range or fixes them.", "These further numbers aren't settled. The distortion that traps the electron costs 0.64 eV, so that its light would peak at 1.48 eV.", "At a charge of 0 the electron is loosely trapped. In our tests such ones came out up to 1.1 eV deeper than in HSE06, so that charge's energy and levels aren't settled.", "These numbers aren't settled, and are only for information. With the Fermi level at the valence-band top, the formation energy came out at 1.18 eV at a charge of 0. A localised carrier's energy is from an orbital of the distorted cell without it, and moves with its band edge from r²SCAN to HSE06. Counted from the valence-band top, the runs put the level (+1/0) at 2.12 eV.", "With the Fermi level less than 0.95 eV above the valence-band top its energy is below zero, so it would form until it had pushed the Fermi level back."], "on_the_method": {"known_error": "Twenty donors' levels were 0.15 eV from measured ones on average, but the seven deeper than 0.1 eV were 0.4 off and the worst 1.4; formation energies were 0.5 eV off for Schottky and Frenkel pairs, nearly all in halides, and a like calculation of neutral oxygen vacancies was 0.8 eV off."}}, "run_times": {"this_property": ["Our DFT code, r²SCAN single point (20 atoms, 24 k-points): 15 s on 4 vCPUs (AMD EPYC 9R45).", "Our DFT code, HSE06 single point (20 atoms, 36 k-points): 3.3 min on 32 vCPUs (AMD EPYC).", "Our DFT code, r²SCAN single point with band energies (20 atoms, 75 k-points, bands at 4 k-points): 21 s on 16 vCPUs (AMD EPYC).", "Our DFT code, r²SCAN DFPT Γ-point phonons, permittivity and Born charges with their ground state (20 atoms, 60 k-points, further k-points of its own for the field's response): 7.4 min on 16 vCPUs (AMD EPYC).", "pydefect, finite-size charge corrections, 18 runs: 2 to 3 s each on 4 vCPUs, summing to 40 s.", "Its runs, timed or not, include those on the perfect crystal, and any on an element, but not those behind its hull of competing phases."]}}